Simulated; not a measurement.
{"formula": "CaV2O5", "space_group": "Pmmn", "property": "band gap and magnetic moments under pressure", "method": {"name": "r²SCAN+U (U = 1 eV on V), from cells of slightly less and more volume with the shape and atoms relaxed, at 0 K", "program": "dft", "known_error": "In our tests of r²SCAN on nine mostly stiff crystals without moments, the gap's dE/d ln V was on average 1.0 eV from the measured one and its dE/dP 7 meV per GPa, though a soft crystal's error per GPa can be many times that, and those tests say nothing of a magnet's slopes."}, "notes": ["The remaining notes are on the crystal's structure and ground state.", "r²SCAN+U can choose the wrong magnetic order, or give one to a crystal that really has none.", "A U can give moments to a compound with one d electron that really has none, as it does the metal SrVO₃, and VO₂, whose ions really pair."], "caution": "Some of these results are doubtful; see the notes after them.", "structure": {"origin_choice": 2, "cell": {"a": 3.57, "b": 11.334, "c": 4.94}, "sites": [["Ca", "2a", 0.25, 0.25, 0.1527], ["V", "4e", 0.25, 0.5966, 0.3876], ["O", "2b", 0.25, 0.75, 0.546], ["O", "4e", 0.25, 0.0745, 0.4645], ["O", "4e", 0.25, 0.624, 0.0597]], "relaxed_in": "r²SCAN+U (U = 1 eV on V)", "starting_structure": "a calculated one from the Materials Project"}, "values": {"gap_slope_with_pressure_meV_per_GPa": -12.7, "gap_slope_with_log_volume_eV": 0.89, "least_direct_gap_slope_with_log_volume_eV": 0.72, "log_moment_slope_with_log_volume": 0.23, "hydrostatic_bulk_modulus_GPa": 70.5}, "ground_state": {"method": "r²SCAN+U", "program": "dft", "energy_above_hull_meV_per_atom": 0, "band_gap_eV": 1.69, "magnetic_order": "antiferromagnetic"}, "notes_on_the_results": {"notes": ["With 2% less and more volume (steps of 0.02 in ln V), and the shape and atoms relaxed, in the same magnetic order, the pressure changes by +1.45 and −1.37 GPa, which is a bulk modulus of 70.5 GPa. Each 1% of volume changes a by 0.08%, b by 0.21% and c by 0.72%.", "The r²SCAN+U gap changes by −18 meV when squeezed and by +17 meV when stretched, so dE/d ln V is 0.89 eV and dE/dP is −12.7 meV per GPa.", "The least direct gap changes by −15 meV when squeezed and by +14 meV when stretched, so its dE/d ln V is 0.72 eV and its dE/dP is −10.2 meV per GPa.", "The integral of the spin density's size, which is 0.30 μB per atom, changes by −0.44% when squeezed and by +0.46% when stretched, so d ln m/d ln V is 0.23.", "A slope of under 1 eV in the volume is within the method's error, so even its sign is unsure."]}, "run_times": {"this_property": ["r²SCAN+U relaxation in a fixed cell, 6 runs (16 atoms, 216 k-points, spin-polarised): from 22 s (1 step) to 94 s (3 steps) on 16 vCPUs (AMD EPYC), summing to 6.2 min.", "r²SCAN+U single point with band energies, 3 runs (16 atoms, 216 k-points, bands at 60 k-points, spin-polarised): 14 to 18 s each on 16 vCPUs (AMD EPYC), summing to 48 s.", "Together these used 1.9 vCPU-hours."]}}